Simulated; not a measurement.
{"material": "amorphous SiO₂/largely crystalline HfO₂ with an oxide layer of 75% Rb and 25% U", "family": "dipole layers between amorphous silica and largely crystalline hafnia", "design": {"dopant": "Rb", "codopant": "U", "share": 25}, "added_cations_1e14_per_cm2": {"Rb": 5.44, "U": 1.81}, "method": "Learned potentials made this structure. NEP89 quenched the two films, and PET-MAD relaxed them, and then, with every mass set to 25 u, melted the middle of the stack at 5000 K, held it at 3200 K for 4.5 ps, cooled it to 1400 K in 9 ps and then to 100 K, and relaxed it. r²SCAN at 500 eV (PAW, Γ point, dipole correction) then relaxed it for up to 12 steps, towards 0.12 eV/Å. Atoms tagged 0 stayed where the potentials put them, and those tagged 2 moved as one body. The undoped stacks' and crystalline oxides' values were calculated beforehand in the DFT code, with the same PAW files. A threshold shift is the vacuum step of a blank, which is the same stack with a layer of HfO₂, less this stack's.", "check_against_measurements": "This method missed its check: for six elements, differences between mean shifts were 0.32 V off, where 0.25 was allowed and predicting no change gives 0.44. That supports a large change's direction, and not its size. The other quantities are unchecked. No measured shift was compared for Rb. No measured shift was compared for U.", "limits": "There is no silicon channel, gate metal or fixed charge, and the layer was put at the interface by hand. The potentials have no explicit long-range electrostatics. PET-MAD's energies favour large dipoles more than r²SCAN's do, so it probably exaggerates differences between layers. The slab's free faces can set its gap. The melt's height is fixed by an assumed volume for each oxide, which the added thickness mostly repeats.", "note": "This is one small glass. Its step scatters from glass to glass by 0.6 to 1.2 V, depending on the layer, so only the mean of many is a prediction. A state's shares are as the DFT code divides it among the atoms, and another division would give other shares.", "zero_of_the_shifts": "The blank only adds HfO₂ to HfO₂, which should shift nothing, yet its vacuum step lies 0.26 ± 0.05 V from that of the stack with no layer, for an unknown cause. So the zero of these shifts is unsure by about that much, and those from the blank were mostly more negative than the measured ones.", "threshold_shift_of_all_cells_V": {"mean": -1.321, "standard_error": 0.109, "cells": 113, "mean_from_the_stack_with_no_layer": -1.048}, "r2SCAN": {"vacuum_step_hafnia_less_silica_eV": 0.649, "slab_gap_eV": 1.737, "highest_filled_state_shares": {"Si": 0.04, "O": 0.92, "Hf": 0.0, "Rb": 0.03, "U": 0.01}, "lowest_empty_state_shares": {"Si": 0.0, "O": 0.1, "Hf": 0.0, "Rb": 0.0, "U": 0.9}, "threshold_shift_V": -2.022, "largest_force_left_eV_per_angstrom": 0.36, "dopants": {"Rb": {"effective_coordination_number": 5.78, "oxygen_bond_angstrom": 2.902, "share_of_its_oxygens_on_Si": 0.65, "share_of_its_oxygens_on_Hf": 0.32}, "U": {"effective_coordination_number": 4.35, "oxygen_bond_angstrom": 1.983, "share_of_its_oxygens_on_Si": 0.33, "share_of_its_oxygens_on_Hf": 0.44}}, "Si_O_Si_bridges": 44, "oxygens_on_one_Si": 8, "O_O_bonds": 0}, "structure_from_the_learned_potentials": {"cell_angstrom": [10.5, 10.5, 30.0], "elements": "Si Si Si O Si O Si O O O O Si Si Si Si O O Si O Si Si O O Si O Si O O Si O O Si O Si O Si Si O Si Si Si O O O O O O O O Si O O O O Si O O O O O O O O O O O O O O O O O O Hf Hf O O O O O O O O O Hf O O O O O O O O Hf O O O Hf O Hf O O Hf O Hf Hf Hf O O O Hf O O Hf Hf O O Hf O O Hf Hf O O O Hf Hf O O Hf Hf O Hf O O O O Hf Hf O O Hf O O Rb Rb O O U Rb U O O O O O Rb Rb O O Rb", "tags": "10111100011101110101110110100110100001000111000001010100100100000101011121111211211122212221211122121122112222222211222211212111121121211212122111111111111111111", "positions_angstrom": [[3.049, 7.203, 11.51], [4.583, 10.281, 6.386], [5.676, 5.934, 11.286], [0.94, 0.235, 11.445], [1.14, 7.427, 14.004], [8.218, 4.024, 10.362], [7.96, 3.932, 8.772], [3.571, 0.845, 5.628], [2.392, 4.998, 7.89], [5.278, 1.653, 16.793], [5.897, 6.836, 9.951], [9.431, 9.465, 13.82], [2.43, 1.911, 6.145], [2.5, 10.314, 11.33], [4.842, 2.92, 10.782], [2.998, 0.732, 10.094], [4.439, 0.126, 7.989], [4.212, 0.995, 15.723], [9.932, 1.533, 7.645], [8.509, 5.226, 11.519], [9.949, 10.199, 11.002], [4.535, 6.768, 12.105], [4.771, 2.489, 9.167], [4.341, 1.599, 12.746], [4.26, 4.068, 15.624], [3.667, 1.329, 8.791], [3.02, 6.384, 10.088], [2.744, 3.464, 5.717], [8.448, 7.494, 6.943], [1.96, 6.889, 12.622], [5.614, 1.725, 11.655], [3.612, 7.319, 6.673], [0.953, 6.264, 15.035], [7.721, 10.218, 6.205], [0.664, 5.128, 6.024], [2.115, 6.365, 8.722], [6.062, 6.389, 8.412], [9.564, 4.692, 12.516], [2.249, 4.91, 6.266], [8.604, 1.15, 8.498], [9.87, 1.815, 6.041], [3.389, 0.295, 12.606], [10.289, 8.765, 10.355], [8.858, 6.551, 10.582], [9.361, 3.34, 5.703], [0.924, 1.578, 5.576], [7.606, 2.42, 8.313], [9.434, 7.773, 8.221], [8.337, 8.736, 5.903], [9.905, 7.35, 9.686], [4.711, 6.505, 7.552], [5.253, 4.45, 10.808], [7.852, 10.403, 7.817], [1.986, 8.712, 14.644], [9.651, 4.77, 6.447], [9.295, 4.494, 8.02], [0.654, 6.361, 9.395], [6.132, 10.405, 5.86], [3.072, 6.178, 5.617], [7.028, 5.73, 12.139], [4.128, 8.732, 6.087], [7.008, 7.414, 7.637], [8.808, 6.131, 6.113], [6.715, 4.896, 8.401], [2.352, 7.602, 7.683], [10.264, 8.11, 13.428], [8.712, 0.802, 5.461], [2.92, 8.782, 11.095], [2.51, 1.845, 7.772], [9.188, 0.739, 9.968], [9.031, 10.118, 12.311], [4.945, 1.525, 14.247], [8.642, 1.7, 24.465], [3.116, 6.93, 20.389], [8.376, 10.466, 20.391], [7.003, 7.098, 18.87], [7.236, 8.736, 20.763], [8.612, 3.45, 22.511], [1.993, 1.68, 20.526], [10.412, 0.026, 14.588], [0.958, 8.686, 24.539], [0.527, 1.319, 16.97], [7.281, 5.166, 20.504], [4.499, 8.683, 20.906], [4.767, 5.188, 22.995], [8.646, 8.692, 24.475], [8.61, 10.439, 22.519], [4.511, 7.02, 18.921], [5.887, 3.441, 22.699], [3.397, 1.692, 24.477], [8.615, 6.95, 22.509], [4.512, 1.722, 20.808], [0.642, 6.944, 22.71], [3.132, 3.451, 20.34], [1.713, 3.515, 18.811], [9.77, 5.186, 20.873], [3.398, 8.683, 24.465], [7.356, 6.941, 24.091], [1.796, 10.391, 18.709], [10.022, 5.196, 22.996], [9.74, 3.48, 18.841], [4.526, 5.211, 20.816], [7.351, 3.445, 24.091], [3.363, 6.921, 22.517], [8.396, 6.976, 20.376], [3.086, 10.432, 20.364], [10.022, 8.691, 23.008], [3.357, 10.445, 22.52], [3.358, 3.432, 22.511], [3.396, 5.179, 24.471], [10.023, 1.693, 23.003], [0.956, 1.694, 24.533], [0.953, 5.194, 24.529], [7.354, 10.443, 24.099], [5.802, 8.727, 19.345], [1.736, 6.848, 18.825], [0.635, 3.443, 22.713], [2.107, 10.439, 24.108], [6.207, 8.689, 24.523], [0.636, 10.441, 22.725], [8.361, 3.408, 20.298], [5.807, 5.278, 19.117], [6.201, 5.192, 24.52], [9.753, 10.426, 18.95], [8.643, 5.2, 24.462], [0.553, 5.176, 19.305], [5.704, 1.669, 19.118], [9.751, 6.877, 18.869], [6.932, 3.367, 18.607], [2.106, 6.935, 24.102], [0.536, 8.666, 19.105], [1.986, 8.683, 20.581], [4.766, 1.693, 23.001], [9.771, 8.653, 20.818], [6.204, 1.698, 24.524], [9.755, 1.72, 20.806], [7.208, 1.714, 20.543], [4.774, 8.687, 22.998], [0.542, 1.702, 19.051], [5.882, 10.442, 22.714], [7.752, 3.378, 15.807], [2.106, 3.439, 24.1], [5.888, 6.938, 22.7], [1.991, 5.178, 20.728], [0.758, 3.393, 10.749], [6.273, 9.2, 12.664], [2.682, 1.538, 15.479], [6.022, 5.482, 17.025], [1.512, 10.303, 16.049], [8.781, 6.918, 16.186], [5.978, 3.724, 16.093], [3.574, 2.833, 11.911], [4.506, 10.397, 18.961], [6.966, 10.401, 18.817], [3.907, 9.966, 16.049], [4.503, 3.506, 18.851], [3.363, 6.808, 16.383], [0.401, 3.636, 14.889], [8.092, 9.168, 14.59], [0.529, 8.852, 16.968], [8.299, 0.595, 16.512]]}, "structure_after_r2SCAN": {"cell_angstrom": [10.5, 10.5, 30.0], "elements": "Si Si Si O Si O Si O O O O Si Si Si Si O O Si O Si Si O O Si O Si O O Si O O Si O Si O Si Si O Si Si Si O O O O O O O O Si O O O O Si O O O O O O O O O O O O O O O O O O Hf Hf O O O O O O O O O Hf O O O O O O O O Hf O O O Hf O Hf O O Hf O Hf Hf Hf O O O Hf O O Hf Hf O O Hf O O Hf Hf O O O Hf Hf O O Hf Hf O Hf O O O O Hf Hf O O Hf O O Rb Rb O O U Rb U O O O O O Rb Rb O O Rb", "tags": "10111100011101110101110110100110100001000111000001010100100100000101011121111211211122212221211122121122112222222211222211212111121121211212122111111111111111111", "positions_angstrom": [[3.016, 7.199, 11.513], [4.583, 10.281, 6.386], [5.66, 5.955, 11.267], [0.952, 0.231, 11.44], [1.015, 7.496, 13.96], [8.212, 4.025, 10.359], [7.96, 3.932, 8.772], [3.571, 0.845, 5.628], [2.392, 4.998, 7.89], [5.159, 1.851, 16.679], [5.878, 6.854, 9.937], [9.331, 9.53, 13.706], [2.43, 1.911, 6.145], [2.511, 10.307, 11.323], [4.855, 2.947, 10.761], [2.989, 0.706, 10.069], [4.439, 0.126, 7.989], [4.246, 0.932, 15.655], [9.932, 1.533, 7.645], [8.495, 5.245, 11.497], [9.954, 10.215, 10.98], [4.492, 6.726, 12.106], [4.771, 2.489, 9.167], [4.374, 1.612, 12.685], [3.987, 4.155, 15.431], [3.667, 1.329, 8.791], [3.003, 6.382, 10.089], [2.744, 3.464, 5.717], [8.448, 7.494, 6.943], [1.911, 6.923, 12.62], [5.654, 1.786, 11.626], [3.612, 7.319, 6.673], [0.72, 6.311, 14.945], [7.721, 10.218, 6.205], [0.664, 5.128, 6.024], [2.115, 6.365, 8.722], [6.062, 6.389, 8.412], [9.572, 4.746, 12.487], [2.249, 4.91, 6.266], [8.604, 1.15, 8.498], [9.87, 1.815, 6.041], [3.433, 0.298, 12.568], [10.298, 8.778, 10.332], [8.831, 6.551, 10.536], [9.361, 3.34, 5.703], [0.924, 1.578, 5.576], [7.606, 2.42, 8.313], [9.434, 7.773, 8.221], [8.337, 8.736, 5.903], [9.905, 7.36, 9.687], [4.711, 6.505, 7.552], [5.229, 4.482, 10.766], [7.852, 10.403, 7.817], [1.873, 8.737, 14.662], [9.651, 4.77, 6.447], [9.295, 4.494, 8.02], [0.648, 6.365, 9.382], [6.132, 10.405, 5.86], [3.072, 6.178, 5.617], [7.012, 5.731, 12.117], [4.128, 8.732, 6.087], [7.008, 7.414, 7.637], [8.808, 6.131, 6.113], [6.715, 4.896, 8.401], [2.352, 7.602, 7.683], [10.196, 8.196, 13.297], [8.712, 0.802, 5.461], [2.92, 8.772, 11.088], [2.51, 1.845, 7.772], [9.231, 0.765, 9.937], [8.972, 10.189, 12.221], [4.906, 1.649, 14.199], [8.28, 2.011, 24.16], [2.792, 7.237, 20.104], [8.076, 10.767, 20.101], [6.686, 7.389, 18.546], [6.882, 9.038, 20.453], [8.249, 3.762, 22.205], [1.654, 1.884, 20.006], [10.338, 0.145, 14.41], [0.595, 8.997, 24.233], [0.264, 1.587, 16.745], [6.907, 5.488, 20.238], [4.152, 8.985, 20.578], [4.404, 5.499, 22.69], [8.283, 9.004, 24.169], [8.247, 10.751, 22.213], [4.197, 7.313, 18.645], [5.524, 3.753, 22.393], [3.034, 2.004, 24.172], [8.252, 7.262, 22.204], [4.134, 2.045, 20.522], [0.279, 7.256, 22.404], [2.805, 3.748, 20.023], [1.386, 3.881, 18.487], [9.403, 5.483, 20.569], [3.035, 8.995, 24.16], [6.993, 7.253, 23.786], [1.69, 10.279, 18.128], [9.659, 5.508, 22.691], [9.393, 3.811, 18.534], [4.163, 5.504, 20.497], [6.988, 3.757, 23.786], [3.0, 7.233, 22.212], [8.032, 7.276, 20.088], [2.778, 10.679, 20.058], [9.66, 9.002, 22.703], [2.994, 10.756, 22.215], [2.995, 3.744, 22.206], [3.033, 5.49, 24.166], [9.66, 2.005, 22.698], [0.593, 2.006, 24.228], [0.59, 5.505, 24.224], [6.991, 10.755, 23.794], [5.497, 9.033, 19.01], [1.422, 7.15, 18.537], [0.272, 3.755, 22.407], [1.744, 10.751, 23.803], [5.844, 9.0, 24.217], [0.273, 10.752, 22.42], [8.001, 3.738, 20.036], [5.476, 5.578, 18.827], [5.838, 5.504, 24.215], [9.574, 10.76, 18.739], [8.28, 5.512, 24.156], [0.232, 5.506, 19.04], [5.411, 1.975, 18.888], [9.424, 7.169, 18.599], [6.621, 3.697, 18.345], [1.743, 7.247, 23.796], [0.171, 8.893, 18.842], [1.613, 8.994, 20.32], [4.403, 2.005, 22.696], [9.398, 8.95, 20.516], [5.841, 2.01, 24.219], [9.402, 2.085, 20.502], [6.878, 2.02, 20.298], [4.411, 8.999, 22.693], [0.113, 2.151, 18.72], [5.519, 10.754, 22.409], [7.52, 3.649, 15.593], [1.744, 3.751, 23.794], [5.525, 7.249, 22.395], [1.644, 5.482, 20.45], [0.765, 3.395, 10.812], [5.542, 8.695, 13.828], [2.665, 1.354, 15.492], [5.702, 5.718, 16.704], [1.228, 10.381, 16.031], [8.536, 6.848, 15.925], [5.729, 3.904, 15.853], [3.566, 2.829, 11.847], [4.232, 10.731, 18.705], [6.715, 10.71, 18.533], [4.37, 9.879, 15.85], [4.183, 3.806, 18.551], [3.096, 6.769, 16.259], [0.304, 3.676, 14.828], [8.015, 9.223, 14.504], [-0.063, 9.071, 16.692], [8.039, 0.809, 16.222]]}, "run_times": ["melt and quench of 2 cells with the learned potential PET-MAD, 64 runs (161 atoms): 2,244 to 7,553 s each on 4 vCPUs (AMD EPYC, Intel Xeon).", "r²SCAN relaxation, 122 runs (161 atoms): 326 to 2,683 s each on 16 vCPUs (AMD EPYC, Intel Xeon).", "HSE06 single point, 2 runs (161 atoms): 611 to 837 s each on 16 vCPUs (AMD EPYC)."]}